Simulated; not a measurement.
{"formula": "Hf2PdAl", "space_group": "P4/nmm", "property": "relaxed structure and formation energy", "method": {"name": "r²SCAN", "program": "dft", "known_error": "On alloys and other crystals with few anions or none in our tests, it missed measured formation enthalpies by 0.05 eV per atom and volumes by 1.5% on average. Its competing phases and elements may have used any of our builds. Put on one zero, their energies agreed within 0.13 meV per atom in nine of ten, but about one magnetic run in fifty ended in another state."}, "notes": ["A learned potential took the relaxation's first steps, and DFT finished it. No distortion of lower symmetry was looked for, except any that an order of spins or orbitals brings, so the crystal may be unstable against one.", "The values with spin–orbit coupling rest on a further run, with no atom moved. All the others leave it out.", "The hull is built from a list of measured and predicted phases of these elements, in the same method. Most of those were relaxed by a learned potential and then loosely by DFT, which in a few left the potential's cell as it was.", "In our tests the cohesive energies of 22 transition metals missed by 0.4 eV per atom on average, and a compound carries its elements' errors in proportion.", "The states at the Fermi level are averaged over about 0.1 eV.", "A label such as Hf1 counts that element's sites, in the structure's order.", "The formation energy is relative to hcp Hf, fcc Pd (ferromagnetic in r²SCAN, unlike the real metal; the moments lower that metal by about 10 meV per Pd atom) and fcc Al.", "Our list of phases has no other structure of this formula, so none was compared."], "structure": {"origin_choice": 2, "cell": {"a": 4.331, "c": 7.861}, "sites": [["Hf", "2a", 0.75, 0.25, 0], ["Hf", "2c", 0.25, 0.25, 0.2851], ["Pd", "2b", 0.75, 0.25, 0.5], ["Al", "2c", 0.25, 0.25, 0.7219]], "relaxed_in": "r²SCAN", "before_relaxation": {"source": "a calculated one from the Alexandria database", "space_group": "P4/nmm", "origin_choice": 2, "cell": {"a": 4.317, "c": 7.999}, "sites": [["Hf", "2a", 0.75, 0.25, 0], ["Hf", "2c", 0.25, 0.25, 0.2809], ["Pd", "2b", 0.75, 0.25, 0.5], ["Al", "2c", 0.25, 0.25, 0.723]]}}, "values": {"formation_energy_eV_per_atom": -0.529, "energy_above_hull_meV_per_atom": 77, "cohesive_energy_eV_per_atom": 5.63, "band_gap_eV": 0.0, "states_at_fermi_level_per_eV_per_atom": 0.57, "unenhanced_sommerfeld_coefficient_mJ_per_K2_per_mol_of_atoms": 1.35, "density_g_per_cm3": 11.04, "volume_Å3_per_atom": 18.43, "magnetic_order": "none", "formation_energy_with_spin_orbit_eV_per_atom": -0.53, "band_gap_with_spin_orbit_eV": 0.0, "states_at_fermi_level_with_spin_orbit_per_eV_per_atom": 0.5, "dimensions_of_bonding": 3, "is_polar": false, "nearest_neighbours_Å": {"Hf–Pd": 2.75, "Pd–Al": 2.78, "Hf–Hf": 3.06}, "neighbours": {"Hf1": "8 Hf (4 at 3.06 and 4 at 3.12 Å) and 4 Al at 3.08 Å [cuboctahedron]", "Hf2": "4 Pd at 2.75 Å, 4 Al at 3.06 Å and 4 Hf at 3.12 Å", "Pd": "4 Hf at 2.75 Å, 4 Al at 2.78 Å and 4 Pd at 3.06 Å [distorted cuboctahedron]", "Al": "4 Pd at 2.78 Å and 8 Hf (4 at 3.06 and 4 at 3.08 Å)"}, "lowest_mixture_of_other_formulas": [{"formula": "HfPdAl", "space_group": "P-62c", "share_of_atoms": 0.429, "formation_energy_eV_per_atom": -0.77, "structure_is_by_analogy": true}, {"formula": "Hf2Pd", "space_group": "I4/mmm", "share_of_atoms": 0.321, "formation_energy_eV_per_atom": -0.514, "structure_is_from": "the Materials Project"}, {"formula": "Hf4Al3", "space_group": "P6/mmm", "share_of_atoms": 0.25, "formation_energy_eV_per_atom": -0.446, "structure_is_from": "the Materials Project"}], "energy_above_that_mixture_meV_per_atom": 77}, "notes_on_the_results": {"notes": ["No lower state came from starting with parallel or opposed spins."]}, "run_times": {"relaxation_and_ground_state": ["The learned potential PET-MAD, first guess at the structure, which DFT may not use (8 atoms): 10 s on 4 vCPUs (AMD EPYC).", "r²SCAN single point, 12 runs: from 6 s (8 atoms, 64 k-points, spin-polarised) to 37 s (16 atoms, 128 k-points, spin-polarised, light settings) on 4 vCPUs (AMD EPYC), summing to 3.6 min.", "r²SCAN relaxation (8 atoms, 294 k-points, 6 steps): 13 s on 4 vCPUs (AMD EPYC).", "r²SCAN relaxation (8 atoms, 576 k-points, 5 steps): 11 s on 16 vCPUs (AMD EPYC).", "r²SCAN single point with band energies (8 atoms, 294 k-points, bands at 160 k-points): 17 s on 4 vCPUs (AMD EPYC).", "r²SCAN single point with density of states (8 atoms, 128 k-points, 1,024-point k-mesh for the density of states): 11 s on 4 vCPUs (AMD EPYC).", "r²SCAN+SOC single point with density of states (8 atoms, 128 k-points, 1,024-point k-mesh for the density of states): 22 s on 16 vCPUs (AMD EPYC).", "Together these used 27 vCPU-minutes."]}}